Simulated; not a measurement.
{"material": "amorphous Si₅₃Ca₂₇Al₂₀ oxynitride with 23% N", "family": "silicate glasses and oxynitrides", "design": {"base": "Si", "second": "Ca", "second_percent": 27, "third": "Al", "third_percent": 20, "fourth": null, "fourth_percent": 0, "nitrogen": 23}, "nominal_atomic_percent": {"Al": 8.12, "Ca": 10.97, "N": 13.66, "O": 45.72, "Si": 21.53}, "method": "One cell of this glass, which learned potentials quenched from the melt and DFT then relaxed. One cell's values scatter about the glass's. Springs kept the hot anions from pairing. So fast a quench leaves more disorder than a real glass has, and the composition may really crystallise or unmix. VASP then calculated the cells in r²SCAN+rVV10 at one k-point, without spin. A cell counts as relaxed if no force is over 0.15 eV/Å. A learned potential proposes how the ions follow a strain or a field, and directions in which it slides are pinned. That can leave one cell's modulus a fifth too high. The moduli are Voigt's averages, an upper bound. Neighbours are counted within 1.32 times the cation's usual distance to its three nearest anions, and their means are over the cations. The mean bond length averages each kind of bond's median. The formation energy is from the elements' crystals and molecules, whose runs had their own cutoff and k-meshes, with no correction. The electrons' responses are plain r²SCAN's. The spectrum is of independent electrons on a finer mesh, with the empty bands raised by HSE06's shift. Tauc's line is fitted where α is 30,000 to 200,000 per cm, and no gap is given where it ends well below the cells' lowest transitions. The index is at 633 nm, from ε∞ in a finite field, with that spectrum's dispersion.", "check_against_measurements": {"summary": "Against measurements on dense films and bulk glasses of oxides and oxynitrides, this method's mean error, and its root-mean-square error in a change, were: density 1% low and 5% (45 cases); Young's modulus 18% low and 21% (29 cases); index 1% high and 3% (34 cases); dielectric constant κ 3% low and 37% (76 cases); Tauc gap 13% low and 23% (31 cases, and 1 with no value). Over amorphous materials of all sorts, they were 1% high and 2% for 50 bond lengths, and 1% high and 13% for 53 coordination numbers. No formation energy or thermal conductivity was compared.", "properties": {"density": {"bar": "met", "least_change_taken_as_resolved": "12%"}, "Young's modulus": {"bar": "missed, with an error in a change of 21% (23% among films), against a bar of 11% and 64% for predicting no change", "least_change_taken_as_resolved": "26%"}, "refractive index": {"bar": "missed, with an error in a change of 4.1% among films, against a bar of 3.5% and 19% for predicting no change", "least_change_taken_as_resolved": "7%"}, "dielectric constant κ": {"bar": "missed, with an error in a change of 37% (45% among films), against a bar of 15% and 90% for predicting no change", "least_change_taken_as_resolved": "45%"}, "Tauc gap": {"bar": "missed, with an error in a change of 23%, against a bar of 9% and 39% for predicting no change", "least_change_taken_as_resolved": "26%"}, "mean bond length": {"bar": "missed, with an error in a change of 2.7% among films, against a bar of 2% and 22% for predicting no change", "least_change_taken_as_resolved": "4%"}, "mean coordination number": {"bar": "missed, with an error in a change of 13% (15% among films), against a bar of 10% and 69% for predicting no change", "least_change_taken_as_resolved": "17%"}}}, "atoms_in_the_cell": {"Al": 8, "Ca": 11, "N": 14, "O": 46, "Si": 22}, "density_g_per_cm3": 2.817, "youngs_modulus_gpa": 104.541, "mean_coordination": 4.561, "mean_bond_length_angstrom": 1.962, "formation_energy_ev_per_atom": -2.688, "static_dielectric_constant": 8.208, "refractive_index": 1.711, "tauc_gap_ev": 5.417, "bulk_modulus_gpa": 76.442, "shear_modulus_gpa": 41.091, "electronic_dielectric_constant": 2.869, "hse06_gap_between_levels_at_gamma_ev": 4.279, "failures": [], "structure_from_the_learned_potential": {"cubic_cell_side_angstrom": 10.936, "positions_angstrom": {"Al": [[10.251, 0.909, 6.097], [5.623, 1.449, 9.936], [5.55, 9.609, 9.297], [0.829, 1.369, 3.967], [3.574, 0.692, 2.803], [8.36, 2.925, 1.875], [4.65, 0.063, 7.048], [3.972, 4.191, 10.385]], "Ca": [[6.42, 4.433, 4.724], [9.209, 6.152, 0.328], [2.295, 10.574, 8.886], [9.347, 10.782, 10.698], [0.808, 2.515, 10.328], [1.97, 9.523, 5.135], [4.497, 9.244, 1.067], [0.695, 6.043, 7.982], [6.057, 7.562, 5.882], [9.287, 6.854, 5.053], [2.879, 4.053, 3.943]], "N": [[3.716, 4.122, 8.636], [1.969, 7.294, 4.478], [8.202, 5.045, 6.572], [10.207, 0.541, 4.268], [4.672, 5.805, 10.905], [7.518, 0.366, 3.904], [5.032, 1.606, 8.151], [10.456, 8.474, 0.25], [0.074, 4.656, 1.088], [1.362, 6.422, 10.195], [2.419, 6.154, 1.901], [10.631, 7.369, 2.895], [5.813, 10.85, 5.63], [7.87, 3.523, 8.548]], "O": [[7.114, 6.39, 4.044], [5.032, 7.257, 2.291], [2.434, 4.016, 0.204], [2.977, 0.138, 1.274], [4.18, 2.307, 2.787], [5.195, 4.352, 6.763], [0.264, 10.393, 6.834], [1.737, 1.808, 8.31], [9.62, 5.714, 8.93], [10.76, 7.727, 6.662], [3.989, 8.291, 5.725], [9.403, 9.45, 8.384], [0.841, 9.791, 2.194], [7.581, 7.256, 1.535], [2.919, 0.233, 6.61], [0.956, 1.831, 5.725], [9.752, 1.89, 9.778], [0.923, 8.669, 8.795], [5.156, 10.805, 10.513], [2.221, 9.01, 0.029], [6.939, 9.98, 8.377], [7.316, 1.457, 10.265], [3.319, 2.766, 6.287], [4.915, 10.528, 2.96], [4.998, 2.837, 0.21], [9.659, 2.475, 6.681], [4.359, 5.787, 4.747], [4.642, 4.625, 2.287], [8.448, 0.163, 6.539], [6.686, 3.056, 2.453], [0.806, 0.278, 10.757], [0.979, 2.75, 2.923], [6.531, 8.748, 3.727], [7.222, 2.442, 5.89], [5.676, 8.172, 10.256], [0.708, 5.074, 3.752], [4.276, 9.704, 8.169], [2.319, 0.485, 3.918], [9.195, 9.731, 2.306], [9.0, 1.276, 1.814], [2.882, 6.029, 6.796], [5.001, 6.62, 8.237], [7.996, 8.457, 6.355], [7.145, 6.053, 9.39], [9.358, 3.777, 3.042], [8.342, 3.684, 0.289]], "Si": [[10.773, 9.012, 7.596], [8.365, 2.669, 9.93], [5.208, 3.143, 1.858], [3.308, 6.888, 5.321], [7.266, 0.834, 5.539], [10.908, 4.049, 2.642], [8.203, 5.231, 8.344], [2.168, 1.679, 6.781], [6.125, 10.296, 4.002], [1.512, 5.36, 0.567], [0.928, 8.017, 10.382], [10.47, 8.721, 1.939], [4.148, 6.056, 1.602], [4.151, 5.395, 7.612], [6.679, 7.346, 2.806], [4.438, 3.03, 7.52], [9.044, 0.245, 3.103], [1.608, 10.328, 0.877], [8.325, 3.321, 6.89], [1.177, 6.621, 3.209], [8.122, 9.655, 7.382], [5.661, 6.628, 9.786]]}}, "structure_relaxed_by_dft": {"cubic_cell_side_angstrom": 10.917, "positions_angstrom": {"Al": [[10.226, 0.918, 6.086], [5.602, 1.434, 9.92], [5.531, 9.581, 9.289], [0.822, 1.357, 3.948], [3.566, 0.681, 2.811], [8.344, 2.924, 1.877], [4.631, 0.04, 7.041], [3.966, 4.175, 10.366]], "Ca": [[6.405, 4.421, 4.698], [9.19, 6.136, 0.319], [2.294, 10.57, 8.887], [9.321, 10.77, 10.681], [0.799, 2.531, 10.299], [1.944, 9.497, 5.142], [4.469, 9.214, 1.067], [0.71, 6.046, 7.956], [6.066, 7.528, 5.865], [9.287, 6.847, 5.037], [2.875, 4.038, 3.958]], "N": [[3.709, 4.116, 8.615], [1.972, 7.286, 4.468], [8.182, 5.048, 6.56], [10.184, 0.529, 4.265], [4.684, 5.782, 10.892], [7.496, 0.362, 3.888], [5.008, 1.586, 8.143], [10.439, 8.449, 0.247], [0.077, 4.66, 1.086], [1.377, 6.408, 10.163], [2.421, 6.151, 1.893], [10.607, 7.351, 2.896], [5.793, 10.831, 5.62], [7.855, 3.532, 8.535]], "O": [[7.119, 6.37, 4.029], [5.033, 7.24, 2.295], [2.434, 4.005, 0.21], [2.966, 0.146, 1.277], [4.174, 2.295, 2.806], [5.198, 4.333, 6.744], [0.256, 10.403, 6.84], [1.724, 1.819, 8.291], [9.63, 5.71, 8.907], [10.758, 7.736, 6.636], [4.013, 8.291, 5.703], [9.375, 9.434, 8.372], [0.827, 9.769, 2.196], [7.573, 7.239, 1.515], [2.903, 0.225, 6.603], [0.949, 1.842, 5.7], [9.732, 1.896, 9.77], [0.923, 8.663, 8.78], [5.142, 10.774, 10.507], [2.214, 8.998, 0.031], [6.905, 9.964, 8.35], [7.297, 1.451, 10.247], [3.313, 2.758, 6.263], [4.895, 10.483, 2.952], [4.981, 2.818, 0.217], [9.635, 2.476, 6.671], [4.366, 5.778, 4.735], [4.637, 4.61, 2.29], [8.428, 0.169, 6.523], [6.677, 3.044, 2.458], [0.792, 0.288, 10.741], [0.976, 2.735, 2.9], [6.538, 8.726, 3.718], [7.2, 2.449, 5.869], [5.676, 8.157, 10.254], [0.719, 5.058, 3.746], [4.245, 9.673, 8.173], [2.309, 0.467, 3.922], [9.162, 9.714, 2.284], [8.99, 1.279, 1.808], [2.894, 6.037, 6.781], [5.013, 6.606, 8.227], [7.989, 8.44, 6.336], [7.168, 6.067, 9.384], [9.34, 3.774, 3.046], [8.316, 3.689, 0.293]], "Si": [[10.753, 9.012, 7.589], [8.339, 2.671, 9.915], [5.197, 3.124, 1.862], [3.318, 6.889, 5.305], [7.241, 0.838, 5.519], [10.89, 4.042, 2.635], [8.204, 5.234, 8.324], [2.155, 1.674, 6.758], [6.109, 10.27, 3.997], [1.515, 5.356, 0.563], [0.932, 7.999, 10.359], [10.434, 8.697, 1.933], [4.146, 6.041, 1.601], [4.157, 5.383, 7.595], [6.677, 7.332, 2.796], [4.43, 3.014, 7.51], [9.024, 0.242, 3.097], [1.595, 10.316, 0.884], [8.301, 3.328, 6.874], [1.18, 6.612, 3.2], [8.097, 9.647, 7.362], [5.672, 6.613, 9.782]]}}, "run_times": ["melt and quench on the learned potential PET-MAD-S 1.6 (with VASP's single points, to correct its pressure), 6 runs (101 atoms): 5,160 to 8,155 s each on 4 vCPUs (AMD EPYC).", "r²SCAN+rVV10 relaxation in VASP, 6 runs (101 atoms): 236 to 419 s each on 16 vCPUs (AMD EPYC, Intel Xeon).", "r²SCAN response to a field in VASP, 4 runs (101 atoms): 696 to 2,127 s each on 16 vCPUs (AMD EPYC, Intel Xeon).", "r²SCAN+rVV10 force constants in VASP, 4 runs (101 atoms): 647 to 931 s each on 16 vCPUs (AMD EPYC, Intel Xeon).", "r²SCAN+rVV10 elastic constants in VASP, 6 runs (101 atoms): 762 to 1,873 s each on 16 vCPUs (AMD EPYC).", "HSE06 levels in VASP, 4 runs (101 atoms): 127 to 219 s each on 16 vCPUs (AMD EPYC).", "r²SCAN optical spectrum in VASP, 4 runs (101 atoms): 745 to 850 s each on 16 vCPUs (AMD EPYC, Intel Xeon)."]}